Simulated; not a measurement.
{"formula": "Ac3Al2VO9", "space_group": "P-3m1", "property": "relaxed structure and formation energy", "method": {"name": "r²SCAN+U (U = 1 eV on V)", "program": "dft", "known_error": "On oxides and halides with a U in our tests, it missed measured formation enthalpies by 0.03 eV per atom and volumes by 1% on average."}, "notes": ["A learned potential took the relaxation's first steps, and DFT finished it. No distortion of lower symmetry was looked for, except any that an order of spins or orbitals brings, so the crystal may be unstable against one.", "The values with spin–orbit coupling rest on a further run, with no atom moved and the spins started along c. All the others leave it out.", "The hull is built from a list of measured and predicted phases of these elements, in the same method. Most of those were relaxed by a learned potential and then loosely by DFT, which in a few left the potential's cell as it was.", "The energies of the metals with a U, and of O₂, F₂ and Cl₂, each have a shift that is fitted to measured formation enthalpies.", "A label such as Ac1 counts that element's sites, in the structure's order.", "The formation energy is relative to fcc Al, fcc Ac, V's fitted energy and O₂'s fitted energy.", "Our list of phases has no other structure of this formula, so none was compared.", "Actinium has no stable isotope, so this crystal is radioactive.", "Its gap is called direct or indirect in the zone of the magnetic cell, which is twice as large as the crystal's primitive cell and folds its bands.", "In our tests on oxides, the gap in r²SCAN with a U missed measured ones by 0.5 eV on average, and was about as often too wide as too narrow.", "r²SCAN+U can choose the wrong magnetic order, or give one to a crystal that really has none."], "caution": "Some of these results are doubtful; see the notes after them.", "values": {"formation_energy_eV_per_atom": -3.542, "energy_above_hull_meV_per_atom": 3, "band_gap_eV": 1.38, "gap_is_direct": false, "least_direct_gap_eV": 1.47, "density_g_per_cm3": 8.68, "volume_Å3_per_atom": 11.87, "magnetic_order": "antiferromagnetic", "kind_of_order_is_decided_in_this_method": true, "net_moment_μB_per_formula_unit": 0.0, "formation_energy_with_spin_orbit_eV_per_atom": -3.536, "band_gap_with_spin_orbit_eV": 1.38, "dimensions_of_bonding": 3, "is_polar": false, "nearest_neighbours_Å": {"Al–O": 1.91, "V–O": 2.01, "Ac–O": 2.75}, "neighbours": {"Al": "6 O (3 at 1.91 and 3 at 1.93 Å) [AlO₆ octahedron]", "Ac1": "12 O at 2.75 Å [AcO₁₂ cuboctahedron]", "Ac2": "12 O (6 at 2.75, 3 at 2.76 and 3 at 2.79 Å) [AcO₁₂ cuboctahedron]", "V": "6 O at 2.01 Å [VO₆ octahedron]", "O1": "2 Al at 1.93 Å (180° apart) and 4 Ac (2 at 2.75 and 2 at 2.76 Å)", "O2": "1 Al at 1.91 Å, 1 V at 2.01 Å (Al–O–V 180°) and 4 Ac (3 at 2.75 and 1 at 2.79 Å)"}, "shortest_distances_of_other_pairs_Å": {"Al–Ac": 3.36, "Ac–V": 3.37, "Al–Al": 3.87, "Ac–Ac": 3.9, "Al–V": 3.92}, "lowest_mixture_of_other_formulas": [{"formula": "AcAlO3", "space_group": "Pm-3m", "share_of_atoms": 0.667, "formation_energy_eV_per_atom": -3.686, "structure_is_from": "the Materials Project"}, {"formula": "AcVO3", "space_group": "Pnma", "share_of_atoms": 0.333, "formation_energy_eV_per_atom": -3.262, "structure_is_by_analogy": true}], "energy_above_that_mixture_meV_per_atom": 3}, "structure": {"cell": {"a": 5.503, "c": 6.787}, "sites": [["Al", "2d", "1/3", "2/3", 0.1623], ["Ac", "1a", 0, 0, 0], ["Ac", "2d", "1/3", "2/3", 0.6676], ["V", "1b", 0, 0, 0.5], ["O", "3e", 0.5, 0, 0], ["O", "6i", 0.1705, 0.8295, 0.3263]], "relaxed_in": "r²SCAN+U (U = 1 eV on V)", "before_relaxation": {"source": "a calculated one from the Alexandria database", "space_group": "P-3m1", "cell": {"a": 5.541, "c": 6.843}, "sites": [["Al", "2d", "1/3", "2/3", 0.1622], ["Ac", "1a", 0, 0, 0], ["Ac", "2d", "1/3", "2/3", 0.6688], ["V", "1b", 0, 0, 0.5], ["O", "3e", 0.5, 0, 0], ["O", "6i", 0.1708, 0.8292, 0.3253]]}}, "notes_on_the_results": {"notes": ["Through its 6 O, Al shares faces with 8 Ac, and corners with 3 Al (Al–O–Al 180°) and 3 V. Through its 12 O, Ac1 shares faces with 6 Al, 6 Ac and 2 V, and corners with 12 Ac. Through its 12 O, Ac2 shares faces with 5 Al, 6 Ac and 3 V, and corners with 12 Ac. Through its 6 O, V shares faces with 8 Ac, and corners with 6 Al.", "Occupations of the d shells' natural orbitals, out of 1 for each spin, with U = 1 eV on V: V, majority 0.98 × 2, 0.24 × 2, 0.15 and minority 0.21 × 2, 0.11, 0.09 × 2.", "The electrons with a U may settle in several states, and this is the lowest that a search found in this cell."]}, "run_times": {"relaxation_and_ground_state": ["The learned potential PET-OMat, first guess at the structure, which DFT may not use (15 atoms): 9 s on 4 vCPUs (AMD EPYC).", "r²SCAN+U single point, 7 runs: from 13 s (15 atoms, 4×4×4 k-mesh, light settings) to 65 s (30 atoms, 18 k-points, spin-polarised, light settings) on 4 vCPUs (Intel Xeon), summing to 4.7 min.", "r²SCAN+U single point, 4 runs (spin-polarised): from 20 s (30 atoms, 32 k-points, light settings) to 3.0 min (30 atoms, 144 k-points) on 16 vCPUs (Intel Xeon), summing to 4.5 min.", "r²SCAN+U search for the lowest filling of the orbitals, 2 runs (spin-polarised, light settings): 44 s (30 atoms, 8 k-points) and 62 s (15 atoms, 18 k-points) on 4 vCPUs (Intel Xeon).", "r²SCAN+U relaxation (15 atoms, 72 k-points, spin-polarised, 5 steps): 55 s on 16 vCPUs (Intel Xeon).", "r²SCAN+U single point with band energies, 3 runs (30 atoms, spin-polarised): from 74 s (18 k-points, bands at 13 k-points) to 3.5 min (144 k-points, bands at 74 k-points) on 16 vCPUs, summing to 6.4 min.", "r²SCAN+U+SOC single point with band energies (30 atoms, 18 k-points, bands at 13 k-points): 2.1 min on 16 vCPUs (AMD EPYC).", "Together these used 4.2 vCPU-hours."]}}